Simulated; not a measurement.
{"formula": "Bi7Ta3O18", "space_group": "P1", "property": "point defect", "of": {"defect": "F on O's site", "site": ["O", "1a", 0.316, 0.4717, 0.9347]}, "method": {"name": "HSE06 supercell at one k-point, with the atoms held where r²SCAN left them after a search in PBEsol, and corrected for its size", "program": "VASP 6.6.1, with our DFT code for the band gap and the permittivities, and pydefect 0.10.1 for the correction", "known_error": "Twenty donors' levels were 0.13 eV from measured ones on average, but the eight deeper than 0.1 eV were 0.3 off and the worst 1.2."}, "notes": ["Only the nearest neighbours are listed, so longer bonds may be left out.", "In such a compound of Bi and Ta, HSE06's gap may be too wide as well as too narrow, and the levels' depths err with it.", "The remaining notes are on the crystal's structure and ground state.", "With spin–orbit coupling a gap in r²SCAN is usually too narrow, so it needn't be nearer the real one than the gap without."], "caution": "Some of these results are doubtful; see the notes after them.", "structure": {"cell": {"a": 6.655, "b": 7.613, "c": 16.687, "alpha": 103.15, "beta": 94.23, "gamma": 90.06}, "sites": [["Bi", "1a", 0, 0, 0], ["Bi", "1a", 0.0025, 0.4811, 0.9764], ["Bi", "1a", 0.132, 0.0336, 0.5845], ["Bi", "1a", 0.1297, 0.5413, 0.6197], ["Bi", "1a", 0.2998, 0.9045, 0.7992], ["Bi", "1a", 0.3573, 0.3889, 0.7959], ["Bi", "1a", 0.4681, 0.7556, 0.016], ["Bi", "1a", 0.4751, 0.2534, 0.0173], ["Bi", "1a", 0.6162, 0.8046, 0.616], ["Bi", "1a", 0.6292, 0.2927, 0.5884], ["Bi", "1a", 0.669, 0.0984, 0.2009], ["Bi", "1a", 0.7206, 0.5939, 0.1897], ["Bi", "1a", 0.9013, 0.7033, 0.4116], ["Bi", "1a", 0.9587, 0.2159, 0.4048], ["Ta", "1a", 0.1915, 0.8427, 0.188], ["Ta", "1a", 0.1952, 0.341, 0.1902], ["Ta", "1a", 0.418, 0.4611, 0.4167], ["Ta", "1a", 0.4237, 0.9566, 0.4119], ["Ta", "1a", 0.828, 0.6462, 0.7936], ["Ta", "1a", 0.8334, 0.1417, 0.7908], ["O", "1a", 0.1228, 0.579, 0.7598], ["O", "1a", 0.1276, 0.1781, 0.7781], ["O", "1a", 0.1179, 0.505, 0.434], ["O", "1a", 0.1239, 0.9272, 0.4443], ["O", "1a", 0.1348, 0.5978, 0.2007], ["O", "1a", 0.1625, 0.3143, 0.0606], ["O", "1a", 0.1655, 0.739, 0.0616], ["O", "1a", 0.2421, 0.0777, 0.1605], ["O", "1a", 0.2882, 0.8222, 0.6656], ["O", "1a", 0.303, 0.9275, 0.2993], ["O", "1a", 0.3086, 0.9812, 0.9652], ["O", "1a", 0.3179, 0.3677, 0.2978], ["O", "1a", 0.316, 0.4717, 0.9347], ["O", "1a", 0.333, 0.3243, 0.6473], ["O", "1a", 0.3575, 0.2192, 0.4375], ["O", "1a", 0.4568, 0.9779, 0.5372], ["O", "1a", 0.4601, 0.563, 0.5369], ["O", "1a", 0.4711, 0.6983, 0.3952], ["O", "1a", 0.4912, 0.3664, 0.156], ["O", "1a", 0.4913, 0.7872, 0.1577], ["O", "1a", 0.5472, 0.1005, 0.8026], ["O", "1a", 0.553, 0.7032, 0.8035], ["O", "1a", 0.6449, 0.0378, 0.0725], ["O", "1a", 0.6947, 0.0068, 0.4012], ["O", "1a", 0.6992, 0.4034, 0.4058], ["O", "1a", 0.7378, 0.5294, 0.0644], ["O", "1a", 0.7766, 0.5397, 0.6687], ["O", "1a", 0.7744, 0.1382, 0.6723], ["O", "1a", 0.798, 0.41, 0.8208], ["O", "1a", 0.8812, 0.7813, 0.5385], ["O", "1a", 0.8872, 0.8817, 0.764], ["O", "1a", 0.9038, 0.1604, 0.912], ["O", "1a", 0.9113, 0.8939, 0.197], ["O", "1a", 0.9153, 0.2987, 0.2016], ["O", "1a", 0.9311, 0.7474, 0.9066], ["O", "1a", 0.9693, 0.2572, 0.533]], "relaxed_in": "r²SCAN", "starting_structure": "a measured one from the Crystallography Open Database"}, "values": {"host_band_gap_eV": 3.66, "stable_charges": null, "transition_levels": [{"charges": "+1/-1", "above_valence_band_eV": null, "below_conduction_band_eV": null}]}, "ground_state": {"method": "r²SCAN", "program": "our DFT code", "energy_above_hull_meV_per_atom": 3, "magnetic_order": "none"}, "notes_on_the_results": {"notes": ["Charges from +1 to −1 were calculated, in a supercell of 112 atoms whose images lie 10.1 Å apart. There, at one mean-value k-point, away from Γ, VASP relaxed twelve defect structures with PBEsol, and then, with r²SCAN, the best at each charge that the defect held. A relaxation stops, often at its first step in the second functional, once it is predicted to gain under 4 meV more in the first or 8 meV in the second, and that gain is counted. One that runs out of steps may have up to 50 meV left. The size correction (after Kumagai and Oba) uses a static permittivity of 36 to 100 by axis. Of three sites it is on the one that is lowest at a charge of +1, by 0.09 and 0.65 eV in PBEsol. Its other charges were started only there, and on another site its levels may differ. Of the 36 sites that O has, only three were calculated.", "VASP then ran HSE06 on three of the defect's structures and on the perfect cell, with the atoms held. Those are the states that were stable in r²SCAN or might become so, and the hybrid hasn't tested any other charge. The valence-band top is the perfect cell's highest level, moved by r²SCAN's step from its k-point to the true top, and the gap of 3.7 eV is HSE06's by our DFT code. These values leave out spin–orbit coupling, which narrows the ground state's gap by 0.33 eV.", "As the Fermi level rises through the gap, the defect's charge seems to go from +1 to −1. (+1/−1) isn't settled: at a charge of 0, the study in r²SCAN, with self-interaction taken out, traps its electron, and the hybrid binds it less than that study does, and by under 0.6 eV if at all, on a structure from that study. Whatever that state's energy, the charges +1 and −1 cross 3.18 eV above the valence-band top and 0.49 eV below the conduction-band bottom, so the donor level is at least that deep. The charge of −1 may not be stable at all, since the state at a charge of 0 may lie lower.", "Counting from the valence-band top, the study from r²SCAN's energies, in the same gap, has (+1/0) at 3.10 eV; (0/−1) unsettled at 3.16 eV. That study's energy at a charge of 0 isn't plain r²SCAN's, whose self-interaction tends to spread a carrier. The trapped electron's energy is taken from its orbital, as calculated in the same structure without that carrier.", "At a charge of +1, it has 4 Bi at 2.39 to 2.65 Å and 2 O at 2.85 to 2.91 Å, where O had 4 Bi at 2.24 to 2.57 Å and 2 O at 2.83 to 2.89 Å. At a charge of −1, it has 3 Bi at 2.41 to 2.48 Å and 2 O at 2.60 to 2.73 Å, where O had 4 Bi at 2.24 to 2.57 Å (of which 1 Bi is now 3.40 Å away), and lies 1.4 Å off the site.", "With self-interaction taken out, the study in r²SCAN traps an electron 0.56 eV from the conduction-band bottom, at a charge of 0. Methods can differ by half an eV or more on such a carrier, even on one structure.", "These further numbers aren't settled. A state at a charge of 0 isn't counted, since a carrier is bound less than in r²SCAN with its self-interaction taken out. If it is counted, then by HSE06's own states, at +1, 0 and −1, the metastable (+1/0) lies 0.27 eV below the conduction-band bottom.", "The remaining notes are on the crystal's structure and ground state.", "The ground state's band edges weren't searched for again with spin–orbit coupling, so its gap with that may be too wide.", "Without spin–orbit coupling, a wide gap in r²SCAN of an oxide of Bi is typically within about 10% of the measured edge of absorption."]}, "run_times": {"this_property": ["Our DFT code, r²SCAN single point (56 atoms, 12 k-points): 28 s on 16 vCPUs (AMD EPYC).", "Our DFT code, HSE06 single point with band energies (56 atoms, 9 k-points, bands at 3 k-points): 6.4 min on 32 vCPUs (AMD EPYC).", "Our DFT code, r²SCAN single point with band energies (56 atoms, 32 k-points, bands at 4 k-points): 45 s on 16 vCPUs (AMD EPYC).", "Our DFT code, r²SCAN DFPT Γ-point phonons, permittivity and Born charges with their ground state (56 atoms, 12 k-points, further k-points of its own for the field's response): 12 min on 16 vCPUs (AMD EPYC).", "pydefect, finite-size charge corrections, 18 runs: 2 to 6 s each on 4 vCPUs, summing to 66 s.", "Its runs, timed or not, include those on the perfect crystal, and the semilocal search for the defect's structures."]}}